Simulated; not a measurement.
{"formula": "Ba3MgSb2O9", "space_group": "P6_3/mmc", "property": "point defect", "of": {"defect": "O vacancy", "site": ["O", "6h", 0.5185, 0.037, 0.25]}, "method": {"name": "r²SCAN supercell at one k-point, searched from several starting structures in PBEsol, corrected for its size, and set against HSE06's band edges", "program": "VASP 6.6.1, with our DFT code for the band edges and the permittivity, and pydefect 0.10.1 for the correction", "known_error": "Seven anion vacancies' levels were 0.6 eV from measured ones on average; formation energies were 0.5 eV off for Schottky and Frenkel pairs, nearly all in halides, and a like calculation of neutral oxygen vacancies was 0.8 eV off."}, "notes": ["Charges from +2 to −2 were calculated, in a supercell of 90 atoms whose images lie 10.1 Å apart. There, at one mean-value k-point, away from Γ, VASP relaxed twelve defect structures with PBEsol, and then, with r²SCAN, the best at each charge that the defect held. A relaxation stops, often at its first step in the second functional, once it is predicted to gain under 4 meV more in the first or 8 meV in the second, and that gain is counted. One that runs out of steps may have up to 50 meV left. The size correction (after Kumagai and Oba) uses a static permittivity of 16 to 20 by axis. Of two sites it is on the one that is lowest at a charge of +2, by 0.20 eV in PBEsol. Its other charges were started only there, and on another site its levels may differ.", "The remaining notes are on the crystal's structure and ground state.", "The gap in r²SCAN is typically 20 to 30% too narrow, by our tests."], "values": {"host_band_gap_eV": 4.82, "stable_charges": [2, 1, 0, -1, -2], "transition_levels": [{"charges": "+2/+1", "above_valence_band_eV": 2.56, "below_conduction_band_eV": 2.26}, {"charges": "+1/0", "above_valence_band_eV": 2.63, "below_conduction_band_eV": 2.19}, {"charges": "0/-1", "above_valence_band_eV": 4.05, "below_conduction_band_eV": 0.77}, {"charges": "-1/-2", "above_valence_band_eV": 4.13, "below_conduction_band_eV": 0.69}], "formation_energy_with_fermi_level_at_valence_band_top_eV": {"+2": -3.42, "+1": -0.86, "0": 1.77, "-1": 5.81, "-2": 9.94}, "formation_energy_with_fermi_level_in_mid_gap_eV": 1.39, "growth_for_these_energies": {"favours_the_defect": "most", "chemical_potentials_from_elements_at_0_K_eV": {"O": -2.83}, "in_equilibrium_with": ["solid MgO from the Materials Project", "solid Ba₃Sb₂O₆ from the Materials Project"]}, "opposite_growth": {"chemical_potentials_from_elements_at_0_K_eV": {"O": -1.1}, "in_equilibrium_with": ["O₂ gas at 1000 K and 1 bar"], "adds_to_formation_energy_eV": 1.73}, "unpaired_electrons": {"+2": 0, "+1": 1, "0": 0, "-1": 1, "-2": 0}, "capture_of_a_carrier": {"charge_before": 1, "captures": "hole", "zero_phonon_line_eV": 2.56, "relaxation_energy_eV": 1.43, "mean_phonon_energy_meV": 46, "huang_rhys_factor": 31.0, "classical_barrier_to_nonradiative_capture_eV": 0.22, "emission_peak_if_radiative_eV": 1.13, "emission_width_at_300_K_eV": 0.72}}, "structure": {"cell": {"a": 5.859, "c": 14.459}, "sites": [["Ba", "2b", 0, 0, 0.25], ["Ba", "4f", "1/3", "2/3", 0.0891], ["Mg", "2a", 0, 0, 0], ["Sb", "4f", "1/3", "2/3", 0.6512], ["O", "6h", 0.5185, 0.037, 0.25], ["O", "12k", 0.1692, 0.3384, 0.5837]], "relaxed_in": "r²SCAN", "starting_structure": "a measured one from the Crystallography Open Database"}, "ground_state": {"method": "r²SCAN", "program": "our DFT code", "energy_above_hull_meV_per_atom": 0, "magnetic_order": "none"}, "notes_on_the_results": {"notes": ["Aligned by the mean electrostatic potential, HSE06's valence-band top lies 0.83 eV below r²SCAN's, and its conduction-band bottom 0.29 eV above r²SCAN's, whose gap is 3.70 eV with the supercell's settings. These values leave out spin–orbit coupling, which hardly changes the ground state's gap. Unless it is said below, a deep level stays put while those edges move, so its depth changes by that edge's shift.", "At a charge of +2, its 2 nearest Sb (at first 2.07 Å away) move about 0.15 Å outwards. At a charge of +1, with one unpaired electron and 72% of the atoms' spin on four O and one Sb, its 2 nearest Sb (at first 2.07 Å away) move about 0.05 Å outwards. At a charge of 0, its 2 nearest Sb (at first 2.07 Å away) move about 0.05 Å inwards. At a charge of −1, with one unpaired electron and 77% of the atoms' spin on two Sb and four O, its 2 nearest Sb (at first 2.07 Å away) move about 0.05 Å inwards. At a charge of −2, its 2 nearest Sb (at first 2.07 Å away) move about 0.05 Å inwards.", "At a charge of +1 the defect can capture a hole from the valence-band top, which frees 2.56 eV. The atoms then move, by 3.5 amu^½ Å in mass-weighted distance, and give 1.43 eV to phonons, so the emission peaks at 1.13 eV. Of that relaxation, 0.32 eV is the correction for the cell's size, mostly for the ions' polarisation beyond it. The motion and its forces are only those within the cell. By the forces that set off that motion, the phonons' mean energy is 46 meV, and so the Huang–Rhys factor is 31. That makes the band 0.60 eV wide at half its height in the cold, and 0.72 eV at 300 K. The two states' parabolas cross 0.22 eV up, which is the classical barrier to capture without light. Any error in HSE06's gap passes into these energies. Stiff modes rule the phonons' mean energy, so the Huang–Rhys factor is a lower bound. The hole is taken from its band's edge, though by this method it first traps itself in this crystal, by 0.45 eV, which would lower the zero-phonon line by as much. In our tests in GaN, this method's emission peaks were 0.15 to 0.9 eV too low.", "O₂ is taken as no richer than at 1000 K and 1 bar, and all else is at 0 K. With the Fermi level less than 1.71 eV above the valence-band top its energy is below zero, so it would form until it had pushed the Fermi level back.", "The charges +1 and −1 are stable by 0.04 eV at most, which is within this method's error, so they may not all be stable. HSE06 often makes so wide a gap too narrow, by a few tenths of an eV or, in the widest, by over 2 eV, so levels may lie further from one edge or both than is given, and one just inside the true gap may be missed. The edges' error also passes into the formation energies of charged states, and of those with a shallow or localised carrier."]}, "run_times": {"this_property": ["Our DFT code, HSE06 single point with band energies (30 atoms, 32 k-points, bands at 1 k-point): 1.9 min on 16 vCPUs (AMD EPYC).", "Our DFT code, r²SCAN single point with band energies (30 atoms, 50 k-points, bands at 4 k-points): 24 s on 4 vCPUs (AMD EPYC).", "Our DFT code, r²SCAN DFPT Γ-point phonons, permittivity and Born charges with their ground state (30 atoms, 32 k-points, further k-points of its own for the field's response): 2.5 min on 16 vCPUs (Intel Xeon).", "pydefect, finite-size charge corrections, 16 runs: 2 to 3 s each on 4 vCPUs (AMD EPYC), summing to 43 s.", "Its runs, timed or not, include those on the perfect crystal, and any on an element, but not those behind its hull of competing phases."]}}